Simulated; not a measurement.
{"formula": "Ba2CaAl2P4", "space_group": "C2/m", "property": "point defect", "of": {"defect": "P vacancy", "site": ["P", "4i", 0.4723, 0, 0.2469]}, "method": {"name": "DD-RSH-CAM supercell at one k-point, with the atoms held where r²SCAN+rVV10 left them after a search in PBEsol, and corrected for its size", "program": "VASP 6.6.1, with our DFT code for the band gap and the permittivities, and pydefect 0.10.1 for the correction", "known_error": "Seven anion vacancies' levels were 0.2 eV from measured ones on average."}, "notes": ["A shallow level's depth isn't the hybrid's own, since the model takes its mass and permittivity from the study in r²SCAN."], "caution": "Some of these results are doubtful; see the notes after them.", "structure": {"cell": {"a": 15.568, "b": 4.015, "c": 7.581, "beta": 109.69}, "sites": [["Ba", "4i", 0.1233, 0, 0.5421], ["Ca", "2a", 0, 0, 0], ["Al", "4i", 0.329, 0, 0.0229], ["P", "4i", 0.2109, 0, 0.1747], ["P", "4i", 0.4723, 0, 0.2469]], "relaxed_in": "r²SCAN+rVV10", "starting_structure": "a calculated one from the Alexandria database"}, "values": {"host_band_gap_eV": 1.12, "stable_charges": [2, 1, 0], "further_charges_may_be_stable": true, "transition_levels": [{"charges": "+2/+1", "above_valence_band_eV": 0.05, "below_conduction_band_eV": 1.07}, {"charges": "+1/0", "above_valence_band_eV": 1.11, "below_conduction_band_eV": 0.02, "kind": "shallow donor"}]}, "ground_state": {"method": "r²SCAN+rVV10", "program": "our DFT code", "energy_above_hull_meV_per_atom": 6, "magnetic_order": "none"}, "notes_on_the_results": {"notes": ["Charges from +3 to +1 were calculated, in a supercell of 54 atoms whose images lie 10.7 Å apart. There, at one mean-value k-point, away from Γ, VASP relaxed five defect structures with PBEsol, and then, with r²SCAN+rVV10, the best at each charge that the defect held. A relaxation stops, often at its first step in the second functional, once it is predicted to gain under 4 meV more in the first or 8 meV in the second, and that gain is counted. One that runs out of steps may have up to 50 meV left. The size correction (after Kumagai and Oba) uses a static permittivity of 14.5 to 17.1 by axis. Of two sites it is on the one that is lowest at a charge of +3, by 1.27 eV in PBEsol. Its other charges were started only there, and on another site its levels may differ.", "VASP then ran DD-RSH-CAM on two of the defect's structures and on the perfect cell, with the atoms held. Those are the states that were stable in r²SCAN or might become so, and the hybrid hasn't tested any other charge. The valence-band top is the perfect cell's highest level, moved by r²SCAN's step from its k-point to the true top, and the gap of 1.1 eV is DD-RSH-CAM's by our DFT code. DD-RSH-CAM's share of exact exchange falls from 100% at short range to 12% at long range, which is the inverse of the crystal's electronic permittivity, and is half way between at 0.4 Å.", "As the Fermi level rises through the gap, the defect's charge goes from +2 to +1, then 0. (+2/+1) lies 0.05 eV above the valence-band top and 1.07 eV below the conduction-band bottom. (+1/0) is shallow: no supercell had that charge, and a hydrogen-like model with a calculated band mass of 0.34 free-electron masses binds it by roughly 0.018 eV. No negative state was found to be stable in the gap.", "Counting from the valence-band top, the study from r²SCAN+rVV10's energies, in HSE06's gap of 1.0 eV, has (+2/+1) at 0.02 eV; (+1/0) shallow, about 0.018 eV from the conduction-band bottom by a hydrogen-like model. That puts (+2/+1) 1.00 eV below HSE06's conduction-band bottom.", "At a charge of +2, with one unpaired electron and 43% of the atoms' spin on one Al and one P, its nearest Al (at first 2.30 Å away) moves about 0.05 Å outwards. At a charge of +1, its nearest Al (at first 2.30 Å away) moves about 0.2 Å inwards.", "No run was made at a charge of 0, so a deeper state there isn't ruled out. No run was made at a negative charge, since the search stops where PBEsol shows no level of the defect's own for more electrons, so such a state isn't ruled out. That near the valence-band top, and at so high a charge, (+2/+1) may not lie in the gap at all, given the error of the correction for the cell's size.", "The remaining notes are on the crystal's structure and ground state.", "At its size, the gap in r²SCAN+rVV10 is typically 20 to 40% too narrow, by our tests, and can be under half the real one."]}, "run_times": {"this_property": ["Our DFT code, r²SCAN DFPT permittivity and Born charges with their ground state (9 atoms, 200 k-points, 945-point k-mesh for the density and further k-points of its own for the field's response): 68 s on 16 vCPUs (AMD EPYC).", "Our DFT code, RPA@r²SCAN dielectric matrix at one q-point with its ground state (9 atoms, 3 k-points, 931 empty bands, 150 eV screening cutoff): 13 s on 16 vCPUs (AMD EPYC).", "Our DFT code, DD-RSH-CAM single point (9 atoms, 80 k-points): 86 s on 16 vCPUs (AMD EPYC).", "Our DFT code, DD-RSH-CAM's screened stand-in single point with band energies (9 atoms, 80 k-points, bands at 3 k-points): 2.2 min on 16 vCPUs (AMD EPYC).", "Our DFT code, r²SCAN single point, 2 runs (9 atoms): 9 s (48 k-points) and 17 s (200 k-points) on 4 vCPUs (AMD EPYC).", "Our DFT code, r²SCAN single point with band energies (9 atoms, 108 k-points, bands at 179 k-points): 9 s on 16 vCPUs (AMD EPYC).", "Our DFT code, r²SCAN single point with band energies, 2 runs (9 atoms, 108 k-points): 12 s (bands at 37 k-points) and 20 s (bands at 32 k-points) on 4 vCPUs (AMD EPYC).", "Our DFT code, HSE06 single point with band energies (9 atoms, 80 k-points, bands at 3 k-points): 2.0 min on 16 vCPUs (AMD EPYC).", "Our DFT code, r²SCAN single point with band energies (9 atoms, 96 k-points, bands at 4 k-points): 12 s on 4 vCPUs (AMD EPYC).", "Our DFT code, r²SCAN DFPT Γ-point phonons, permittivity and Born charges with their ground state (9 atoms, 200 k-points, 945-point k-mesh for the density and further k-points of its own for the field's response): 1.7 min on 16 vCPUs (AMD EPYC).", "pydefect, finite-size charge corrections, 9 runs: 2 to 3 s each on 4 vCPUs, summing to 24 s.", "Its runs, timed or not, include those on the perfect crystal, and the semilocal search for the defect's structures."]}}